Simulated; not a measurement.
{"formula": "BiMnInO6", "space_group": "P-31c", "property": "band gap and magnetic moments under pressure", "method": {"name": "r²SCAN+U (U = 1.7 eV on Mn), from cells of slightly less and more volume with the shape and atoms relaxed, at 0 K", "program": "dft", "known_error": "In our tests of r²SCAN on nine mostly stiff crystals without moments, the gap's dE/d ln V was on average 1.0 eV from the measured one and its dE/dP 7 meV per GPa, though a soft crystal's error per GPa can be many times that, and those tests say nothing of a magnet's slopes."}, "notes": ["The slopes leave out spin–orbit coupling, which can change them.", "The remaining notes are on the crystal's structure and ground state.", "In our tests on oxides, the gap in r²SCAN with a U missed measured ones by 0.5 eV on average, and was about as often too wide as too narrow.", "r²SCAN+U can choose the wrong magnetic order, or give one to a crystal that really has none."], "values": {"gap_slope_with_pressure_meV_per_GPa": 28.8, "gap_slope_with_log_volume_eV": -4.56, "least_direct_gap_slope_with_log_volume_eV": -4.9, "log_moment_slope_with_log_volume": 0.38, "hydrostatic_bulk_modulus_GPa": 158}, "structure": {"cell": {"a": 5.2, "c": 9.119}, "sites": [["Bi", "2c", "1/3", "2/3", 0.25], ["Mn", "2d", "2/3", "1/3", 0.25], ["In", "2b", 0, 0, 0], ["O", "12i", 0.0286, 0.3667, 0.6323]], "relaxed_in": "r²SCAN+U (U = 1.7 eV on Mn)", "starting_structure": "a calculated one from the Alexandria database"}, "ground_state": {"method": "r²SCAN+U", "program": "dft", "energy_above_hull_meV_per_atom": 58, "band_gap_eV": 1.67, "band_gap_with_spin_orbit_eV": 1.69, "magnetic_order": "antiferromagnetic"}, "notes_on_the_results": {"notes": ["With 2% less and more volume (steps of 0.02 in ln V), and the shape and atoms relaxed, in the same magnetic order, the pressure changes by +3.31 and −3.02 GPa, which is a bulk modulus of 158 GPa. Each 1% of volume changes a by 0.20% and c by 0.59%.", "The r²SCAN+U gap changes by +90 meV when squeezed and by −92 meV when stretched, so dE/d ln V is −4.56 eV and dE/dP is 28.8 meV per GPa.", "The least direct gap changes by +97 meV when squeezed and by −99 meV when stretched, so its dE/d ln V is −4.90 eV and its dE/dP is 31.0 meV per GPa.", "The integral of the spin density's size, which is 0.38 μB per atom, changes by −0.75% when squeezed and by +0.78% when stretched, so d ln m/d ln V is 0.38."]}, "run_times": {"this_property": ["r²SCAN+U relaxation in a fixed cell, 7 runs (36 atoms, 90 k-points, spin-polarised): from 32 s (2 steps) to 76 s (5 steps) on 16 vCPUs (AMD EPYC), summing to 6.8 min.", "r²SCAN+U single point with band energies, 3 runs (36 atoms, 90 k-points, bands at 57 k-points, spin-polarised): 53 to 76 s each on 16 vCPUs (AMD EPYC), summing to 3.2 min.", "Together these used 2.7 vCPU-hours."]}}